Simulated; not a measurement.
{"formula": "NiS2", "space_group": "Pa-3", "property": "a U for most anions' p and metals' d shells, and the gap", "method": {"name": "ACBN0, starting from the crystal as relaxed in r²SCAN", "program": "Octopus 16.4; Quantum ESPRESSO 7.5", "run_in": "PBEsol+U by ACBN0", "as_run": ["Octopus calculated a U, less its J, for each shell below, from its own orbitals and occupations by ACBN0, self-consistently in PBEsol, starting from the ground state's magnetic order, without spin–orbit coupling and with no atom moved."], "by_quantity": ["band gap: PBEsol with ACBN0's U's"], "in_general": "ACBN0 gives most anions' p shells and most metals' filled or filling d shells a U, from their Hartree–Fock energy, self-consistently in PBEsol without spin–orbit coupling. Its orbitals aren't orthogonalised, which can change gaps by 1 eV. A magnet starts from its ground state's order, and its orbitals' states aren't searched. On 67 crystals, four magnetic, our tests missed measured gaps by 0.5 eV on average, and by up to 2.4. Octopus calculates the U's and the bands, and Quantum ESPRESSO checks the gap with the same U's. Our own scripts read the gaps from them."}, "notes": ["Octopus calculated a U, less its J, for each shell below, from its own orbitals and occupations by ACBN0, self-consistently in PBEsol, starting from the ground state's magnetic order, without spin–orbit coupling and with no atom moved.", "The band edges were sought on the k-mesh, and at the ground state's own edges and nearest valleys."], "structure": {"cell": {"a": 5.695}, "sites": [["Ni", "4a", 0, 0, 0], ["S", "8c", 0.3953, 0.3953, 0.3953]], "relaxed_in": "r²SCAN", "starting_structure": "a measured one from the Crystallography Open Database"}, "values": {"band_gap_by_ACBN0_in_eV": 1.02, "mean_U_of_the_most_electronegative_anion's_p_shell_by_ACBN0_in_eV": 2.8}, "notes_on_the_results": {"notes": ["Hubbard U: Ni 3d 5.99 to 6.27 and S 3p 2.75 eV. No other shell gets one. A state counts towards a U by its share on that shell, so the U is smaller, often by half, where the shell's band mixes with another.", "Band gap: those U's give 1.02 eV (Quantum ESPRESSO, which checks it, gives 1.05 eV).", "Moments in those shells, with the ground state's in atomic spheres after them: Ni 3d 1.22 (1.30) μB."]}, "run_times": {"this_calculation": ["Octopus, PBEsol ACBN0 self-consistent DFT+U ground state with a second run without U (24 atoms, 2×2×2 k-mesh, 48×48×48 real-space grid, spin-polarised): 3.5 h on 32 vCPUs (Intel Xeon)."]}}